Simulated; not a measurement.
{"formula": "Ti4Rh4Pt5", "space_group": "I4/m", "property": "Bader charges", "method": {"name": "r²SCAN, with Bader's analysis of the density", "program": "our DFT code", "known_error": "In our tests on over 100 crystals, our DFT code's and VASP's mean charges of an element differed by 0.01 e in the median, and by about 0.3 e at most, in perchlorates, where our DFT code's match a calculation with all the electrons."}, "notes": ["Sites are numbered by element in the order of the structure's list, and are given only where an element's atoms differ by 0.05 e or more.", "A Bader charge is not an oxidation state: in a salt it's usually smaller, and in an alloy it also counts how the atoms share the space.", "Our own script averages the atoms' charges, and gives any maximum of the density on a bond between two like atoms of a non-metal or metalloid to those atoms.", "Electrons between the atoms, as in an electride, count as an atom's unless the density has a maximum there.", "The values leave out spin–orbit coupling."], "values": {"mean_charges_e": {"Ti": 1.58, "Rh": -0.54, "Pt": -0.84}, "charges_of_unlike_sites_e": {"Pt1": -0.63, "Pt2": -0.89}, "mean_basin_volumes_Å3": {"Ti": 8.9, "Rh": 16.6, "Pt": 18.1}}, "structure": {"cell": {"a": 9.931, "c": 3.909}, "sites": [["Ti", "8h", 0.1306, 0.2419, 0], ["Rh", "8h", 0.0907, 0.6175, 0], ["Pt", "2a", 0, 0, 0], ["Pt", "8h", 0.3083, 0.4433, 0]], "relaxed_in": "r²SCAN", "starting_structure": "a calculated one from the Alexandria database"}, "ground_state": {"method": "r²SCAN", "program": "our DFT code", "energy_above_hull_meV_per_atom": 70, "magnetic_order": "none"}, "run_times": {"this_property": ["Our DFT code, r²SCAN single point with Bader charges (13 atoms, 648 k-points): 20 s on 16 vCPUs (Intel Xeon)."]}}